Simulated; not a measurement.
{"formula": "Tl2PuSnSe4", "space_group": "P2/m", "property": "relaxed structure and formation energy", "method": {"name": "r²SCAN+rVV10", "program": "dft", "known_error": "On compounds of Pa to Cm in our tests, with or without rVV10, it missed over 50 measured formation enthalpies by 0.07 to 0.08 eV per atom and 147 volumes by 2.2% on average."}, "notes": ["A learned potential took the relaxation's first steps, and DFT finished it. No distortion of lower symmetry was looked for, except any that an order of spins or orbitals brings, so the crystal may be unstable against one.", "The values with spin–orbit coupling rest on a further run, with no atom moved and the spins started along c. All the others leave it out. With Pa to Cm we haven't tested the coupling's effect on the formation energy against measurement, and it can differ much between functionals and between programs.", "The hull is built from a list of measured and predicted phases of these elements, in the same method. Most of those were relaxed by a learned potential and then loosely by DFT, which in a few left the potential's cell as it was.", "In our tests the cohesive energies of Th to Cm missed by up to 1 eV per atom.", "Without spin–orbit coupling, which lowers free atoms of Tl, Pb, Bi and Po, the cohesive energy is too high.", "The density takes Pu's mass number as 244.", "The states at the Fermi level are averaged over about 0.1 eV.", "A label such as Tl1 counts that element's sites, in the structure's order.", "Our list of phases has no other structure of this formula, so none was compared.", "A partly filled 5f shell has several states in r²SCAN, and a calculation can end in one that is up to 0.1 eV per atom above the lowest, with another gap and another ranking of the magnetic orders.", "The moments on plutonium are the spins alone, without the orbital moment, which opposes the spin and is usually as large or larger. The real moments on plutonium, and their order, may be quite different, or they may vanish. With five 5f electrons plutonium's real moment is about 1 μB at most, and with six it is zero, so a larger spin here doesn't mean a larger real moment.", "Plutonium has no stable isotope, so this crystal is radioactive.", "r²SCAN puts the filled 5f levels of plutonium too high and the empty ones too low, which can close a gap.", "r²SCAN+rVV10 can give a metal moments that are too large, or that the real one lacks, and can choose the wrong order."], "structure": {"cell": {"a": 7.412, "b": 4.183, "c": 7.856, "beta": 107.67}, "sites": [["Tl", "1a", 0, 0, 0], ["Tl", "1e", 0.5, 0.5, 0], ["Pu", "1f", 0, 0.5, 0.5], ["Sn", "1g", 0.5, 0, 0.5], ["Se", "2m", 0.2307, 0, 0.7073], ["Se", "2n", 0.2525, 0.5, 0.2892]], "relaxed_in": "r²SCAN+rVV10", "before_relaxation": {"source": "a calculated one from the Alexandria database", "space_group": "P2/m", "cell": {"a": 7.493, "b": 4.242, "c": 7.929, "beta": 107.78}, "sites": [["Tl", "1a", 0, 0, 0], ["Tl", "1e", 0.5, 0.5, 0], ["Pu", "1f", 0, 0.5, 0.5], ["Sn", "1g", 0.5, 0, 0.5], ["Se", "2m", 0.2253, 0, 0.7034], ["Se", "2n", 0.2495, 0.5, 0.2916]]}}, "values": {"formation_energy_eV_per_atom": -0.909, "energy_above_hull_meV_per_atom": 28, "cohesive_energy_eV_per_atom": 3.74, "band_gap_eV": 0.0, "states_at_fermi_level_per_eV_per_atom": 0.4, "unenhanced_sommerfeld_coefficient_mJ_per_K2_per_mol_of_atoms": 0.94, "density_g_per_cm3": 7.78, "volume_Å3_per_atom": 29.01, "magnetic_order": "antiferromagnetic", "kind_of_order_is_decided_in_this_method": true, "net_moment_μB_per_formula_unit": 0.0, "formation_energy_with_spin_orbit_eV_per_atom": -0.874, "band_gap_with_spin_orbit_eV": 0.0, "states_at_fermi_level_with_spin_orbit_per_eV_per_atom": 0.47, "dimensions_of_bonding": 3, "is_polar": false, "nearest_neighbours_Å": {"Pu–Se": 2.85, "Sn–Se": 2.93, "Tl–Se": 3.23}, "neighbours": {"Tl1": "6 Se (4 at 3.23 and 2 at 3.26 Å) [TlSe₆ octahedron, angles 80 to 100°]", "Tl2": "6 Se (4 at 3.30 and 2 at 3.33 Å) [TlSe₆ octahedron, angles 79 to 101°]", "Pu": "6 Se (2 at 2.85 and 4 at 2.87 Å) [PuSe₆ octahedron, angles 87 to 93°]", "Sn": "6 Se (2 at 2.93 and 4 at 2.94 Å) [SnSe₆ octahedron, angles 84 to 96°]", "Se1": "2 Pu at 2.87 Å, 1 Sn at 2.93 Å and 3 Tl (1 at 3.26 and 2 at 3.30 Å)", "Se2": "1 Pu at 2.85 Å, 2 Sn at 2.94 Å and 3 Tl (2 at 3.23 and 1 at 3.33 Å)"}, "lowest_mixture_of_other_formulas": [{"formula": "TlPuSe2", "space_group": "R-3m", "share_of_atoms": 0.5, "formation_energy_eV_per_atom": -1.394, "structure_is_from": "Alexandria"}, {"formula": "Tl2SnSe3", "space_group": "Pnma", "share_of_atoms": 0.375, "formation_energy_eV_per_atom": -0.482, "structure_is_from": "the Materials Project"}, {"formula": "SnSe", "space_group": "Pnma", "share_of_atoms": 0.125, "formation_energy_eV_per_atom": -0.478, "structure_is_from": "the Materials Project"}], "energy_above_that_mixture_meV_per_atom": 28}, "notes_on_the_results": {"notes": ["Through its 6 Se, Tl1 shares edges with 6 Tl, 4 Pu and 2 Sn, and corners with 6 Sn. Through its 6 Se, Tl2 shares edges with 6 Tl, 2 Pu and 4 Sn, and corners with 6 Pu. Through its 6 Se, Pu shares edges with 6 Tl, 2 Pu and 4 Sn, and corners with 6 Tl. Through its 6 Se, Sn shares edges with 6 Tl, 4 Pu and 2 Sn, and corners with 6 Tl.", "The formation energy is relative to hcp Tl, distorted δ-Pu (not its usual form, antiferromagnetic in r²SCAN+rVV10, unlike the real metal), grey Sn and trigonal Se."]}, "run_times": {"relaxation_and_ground_state": ["The learned potential PET-OMat, first guess at the structure, which DFT may not use (8 atoms): 7 s on 4 vCPUs (AMD EPYC).", "r²SCAN+rVV10 single point (8 atoms, 36 k-points, spin-polarised): 1.9 min on 4 vCPUs (Intel Xeon).", "r²SCAN+rVV10 single point, 16 runs (spin-polarised): from 10 s (8 atoms, 150 k-points, light settings) to 23 min (16 atoms, 196 k-points) on 16 vCPUs, summing to 61 min.", "r²SCAN+rVV10 relaxation, 4 runs (spin-polarised): from 3.2 min (8 atoms, 384 k-points, 5 steps) to 9.5 min (16 atoms, 196 k-points, 4 steps) on 16 vCPUs, summing to 27 min.", "r²SCAN+rVV10 relaxation, 2 runs (16 atoms, spin-polarised): 12 min (84 k-points, 6 steps) and 16 min (196 k-points, 4 steps) on 32 vCPUs (Intel Xeon).", "r²SCAN+rVV10 single point with band energies (16 atoms, 196 k-points, bands at 149 k-points, spin-polarised): 6.1 min on 16 vCPUs (Intel Xeon).", "r²SCAN+rVV10 single point with density of states (16 atoms, 48 k-points, 384-point k-mesh for the density of states, spin-polarised): 1.9 min on 16 vCPUs (Intel Xeon).", "r²SCAN+rVV10+SOC single point with density of states (16 atoms, 48 k-points, 384-point k-mesh for the density of states): 26 min on 16 vCPUs (Intel Xeon).", "Together these used 48 vCPU-hours."]}}